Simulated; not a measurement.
{"formula": "Cs2RbInP2", "space_group": "Ibam", "property": "point defect", "of": {"defect": "interstitial P"}, "method": {"name": "HSE06 supercell at one k-point, with the atoms held where r²SCAN+rVV10 left them after a search in PBEsol, and corrected for its size", "program": "VASP 6.6.1, with our DFT code for the band gap and the permittivities, and pydefect 0.10.1 for the correction"}, "notes": ["Charges from +3 to −3 were calculated, in a supercell of 48 atoms whose images lie 10.4 Å apart. There, at one mean-value k-point, away from Γ, VASP relaxed 23 defect structures with PBEsol, and then, with r²SCAN+rVV10, the best at each charge that the defect held. A relaxation stops, often at its first step in the second functional, once it is predicted to gain under 4 meV more in the first or 8 meV in the second, and that gain is counted. One that runs out of steps may have up to 50 meV left. The size correction (after Kumagai and Oba) uses a static permittivity of 9.5 to 14.1 by axis.", "Each charge's spin was chosen at a k-point that splits degenerate levels, and in PBEsol unless another came close there, so a higher one may be the true one. Only its likeliest places were calculated, so a lower one may have been missed. Only the nearest neighbours are listed, so longer bonds may be left out.", "The remaining notes are on the crystal's structure and ground state.", "The gap in r²SCAN+rVV10 is typically 20 to 30% too narrow, by our tests."], "caution": "Some of these results are doubtful; see the notes after them.", "values": {"host_band_gap_eV": 1.55, "stable_charges": [2, 1, 0, -1], "transition_levels": [{"charges": "+2/+1", "above_valence_band_eV": 0.1, "below_conduction_band_eV": 1.46}, {"charges": "+1/0", "above_valence_band_eV": 0.48, "below_conduction_band_eV": 1.08}, {"charges": "0/-1", "above_valence_band_eV": 1.21, "below_conduction_band_eV": 0.34}]}, "structure": {"cell": {"a": 7.793, "b": 15.658, "c": 6.931}, "sites": [["Cs", "8j", 0.2345, 0.3218, 0], ["Rb", "4a", 0, 0, 0.25], ["In", "4b", 0.5, 0, 0.25], ["P", "8j", 0.1808, 0.5909, 0]], "relaxed_in": "r²SCAN+rVV10", "starting_structure": "a calculated one from the Alexandria database"}, "ground_state": {"method": "r²SCAN+rVV10", "program": "our DFT code", "energy_above_hull_meV_per_atom": 0, "magnetic_order": "none"}, "notes_on_the_results": {"notes": ["VASP then ran HSE06 on five of the defect's structures and on the perfect cell, with the atoms held. Those are the states that were stable in r²SCAN or might become so, and the hybrid hasn't tested any other charge. The valence-band top is the perfect cell's highest level, moved by r²SCAN's step from its k-point to the true top, and the gap of 1.6 eV is HSE06's by our DFT code.", "As the Fermi level rises through the gap, the defect's charge goes from +2 to +1, then 0, then −1. (+2/+1) lies 0.10 eV above the valence-band top and 1.46 eV below the conduction-band bottom. (+1/0) lies 0.48 eV above the valence-band top and 1.08 eV below the conduction-band bottom. (0/−1) lies 1.21 eV above the valence-band top and 0.34 eV below the conduction-band bottom.", "Counting from the valence-band top, the study from r²SCAN+rVV10's energies, in the same gap, has (+2/+1) at 0.16 eV; (+1/0) at 0.37 eV; (0/−1) at 1.26 eV.", "At a charge of −1, it has 1 P at 2.14 Å, and one P atom has moved 0.9 Å away from it. At a charge of 0, with one unpaired electron and 77% of the atoms' spin on two P, it has 1 P at 2.08 Å. At a charge of +1, it has 2 P at 2.26 Å, and 2 Cs atoms have moved 0.7 Å away from it. At a charge of +2, with one unpaired electron and 40% of the atoms' spin on one P, it has 2 P at 2.19 Å, and 2 Cs atoms have moved 0.7 Å away from it.", "That near the valence-band top, and at so high a charge, (+2/+1) may not lie in the gap at all, given the error of the correction for the cell's size. Not every starting structure settled in the search for a distortion that traps a hole at a charge of −1, so a lower state at a charge of 0 may have been missed."], "on_the_method": {"known_error": "This sort of defect wasn't checked systematically, but donors' levels deeper than 0.1 eV were 0.3 eV from measured ones on average, and anion vacancies' 0.5 eV."}}, "run_times": {"this_property": ["Our DFT code, r²SCAN single point, 2 runs (12 atoms): 11 s (24 k-points) and 16 s (96 k-points) on 4 vCPUs (Intel Xeon).", "Our DFT code, r²SCAN single point with band energies, 3 runs (12 atoms): from 14 s (48 k-points, bands at 4 k-points) to 22 s (24 k-points, bands at 30 k-points) on 4 vCPUs (Intel Xeon), summing to 52 s.", "Our DFT code, HSE06 single point with band energies (12 atoms, 32 k-points, bands at 2 k-points): 1.7 min on 16 vCPUs (AMD EPYC).", "Our DFT code, r²SCAN DFPT Γ-point phonons, permittivity and Born charges with their ground state (12 atoms, 48 k-points, further k-points of its own for the field's response): 43 s on 16 vCPUs (AMD EPYC).", "pydefect, finite-size charge corrections, 35 runs: 2 to 6 s each on 4 vCPUs, summing to 1.8 min.", "Its runs, timed or not, include those on the perfect crystal, and the semilocal search for the defect's structures."]}}